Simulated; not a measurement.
{"formula": "ScMg2Ga", "space_group": "P4/mmm", "property": "Bader charges", "method": {"name": "r²SCAN, with Bader's analysis of the density", "program": "our DFT code", "known_error": "In our tests on over 100 crystals, our DFT code's and VASP's mean charges of an element differed by 0.01 e in the median, and by about 0.3 e at most, in perchlorates, where our DFT code's match a calculation with all the electrons."}, "notes": ["A Bader charge is not an oxidation state: in a salt it's usually smaller, and in an alloy it also counts how the atoms share the space.", "Our own script averages the atoms' charges, and gives any maximum of the density on a bond between two like atoms of a non-metal or metalloid to those atoms.", "Electrons between the atoms, as in an electride, count as an atom's unless the density has a maximum there."], "caution": "Some of these results are doubtful; see the notes after them.", "values": {"mean_charges_e": {"Sc": 1.24, "Mg": null, "Ga": -2.64}, "mean_basin_volumes_Å3": {"Sc": 14.1, "Mg": 11.1, "Ga": 38.9}, "electrons_outside_the_atoms_per_formula_unit": null}, "structure": {"cell": {"a": 4.19, "c": 4.531}, "sites": [["Sc", "1a", 0, 0, 0], ["Mg", "2e", 0, 0.5, 0.5], ["Ga", "1c", 0.5, 0.5, 0]], "relaxed_in": "r²SCAN", "starting_structure": "a calculated one from the Alexandria database"}, "ground_state": {"method": "r²SCAN", "program": "our DFT code", "energy_above_hull_meV_per_atom": 63, "magnetic_order": "none"}, "notes_on_the_results": {"notes": ["The density has maxima away from the nuclei, whose 0.52 electrons per formula unit belong to no atom.", "Some are so faint that a small change of the density could remove them. Mg has +0.96 e with them and about +0.70 without, so its charge is not settled.", "The basins leave out 6% of the cell, where the density is under 0.001 electrons per bohr³ or belongs to no atom."]}, "run_times": {"this_property": ["Our DFT code, r²SCAN single point with Bader charges (4 atoms, 2,560 k-points): 17 s on 4 vCPUs (AMD EPYC)."]}}